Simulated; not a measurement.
{"formula": "Dy2O3", "space_group": "Ia-3", "property": "a dopant's or impurity's charge states, levels and formation energy", "of": {"defect": "interstitial Co"}, "series": ["Guests between the atoms in Dy2O3 (Ia-3)", "Co between the atoms in different crystals"], "results": {"r²SCAN": {"method": {"name": "r²SCAN supercell at one k-point, searched from several starting structures in PBEsol, corrected for its size, and set against HSE06's band edges", "program": "VASP 6.6.1 for the supercells and the alignment of the band edges, and our DFT code for the host's permittivities, gap in HSE06 and competing phases, with our own scripts for the search, the relaxations and the size correction", "known_error": "As it's run here, against 10 measured levels of interstitials (all in Si or Ge), this method was 0.08 eV off on average, or 7% of the gap (18% at worst), where guessing mid-gap is 27% off. Any that it didn't find in the gap (2) count as at its edge. That passed our mark. The tests of the method as it's run here weren't blind: the calculation, and our rules for which values count, were refined after results on those cases had been seen, though nothing was fitted to them. Formation energies were checked only for 8 interstitial 3d metals in Si, and were 0.43 eV (16%) from measured ones on average, and mostly too low.", "formation_energies": "They are VASP's, all lowered by 0.09 eV, which is our DFT code's difference from it on single points at a charge of +1, each with its own elements. That is because VASP's PAW files here are lighter. For these runs in our DFT code, VASP's structures were stretched evenly by 0.67% in length, to its own lattice for this crystal. At a charge of −1 the shifted energy still lies about 0.11 eV above our DFT code's."}, "values": {"host_band_gap_in_HSE06_eV": 5.45, "stable_charges": [4, 3, 2, 1, -1], "further_charges_may_be_stable": true, "transition_levels": [{"charges": "+4/+3", "above_valence_band_eV": 0.28, "below_conduction_band_eV": 5.17}, {"charges": "+3/+2", "above_valence_band_eV": 1.22, "below_conduction_band_eV": 4.23}, {"charges": "+2/+1", "above_valence_band_eV": 2.53, "below_conduction_band_eV": 2.92}, {"charges": "+1/-1", "above_valence_band_eV": 4.64, "below_conduction_band_eV": 0.81}], "formation_energy_with_fermi_level_at_valence_band_top_eV": {"+4": -4.77, "+3": -4.49, "+2": -3.27, "+1": -0.73, "0": 3.94, "-1": 8.55}, "formation_energy_with_fermi_level_in_mid_gap_eV": 1.99, "growth_for_these_energies": {"favours_the_defect": "most", "chemical_potentials_from_elements_at_0_K_eV": {"Co": 0.0}, "in_equilibrium_with": ["elemental Co"]}, "unpaired_electrons": {"+4": 1, "+3": 0, "+2": 3, "+1": 2, "-1": 0}, "capture_of_a_carrier": {"charge_before": 2, "captures": "electron", "zero_phonon_line_eV": 2.92, "relaxation_energy_eV": 1.58, "mean_phonon_energy_meV": null, "huang_rhys_factor": null, "classical_barrier_to_nonradiative_capture_eV": null, "emission_peak_if_radiative_eV": 1.34, "emission_width_at_300_K_eV": null}}, "bader_charges": {"method": "Bader's partition of r²SCAN's density in our DFT code, on VASP's structures and spins, in units of e. They are usually much smaller than formal charges. For these runs in our DFT code, VASP's structures were stretched evenly by 0.67% in length, to its own lattice for this crystal.", "by_the_cell's_charge": {"+4": {"guest": 1.5, "nearest_neighbours": [{"element": "O", "count": 6, "mean_charge": -1.25, "in_the_perfect_crystal": -1.44}]}, "+3": {"guest": 1.27, "nearest_neighbours": [{"element": "O", "count": 6, "mean_charge": -1.31, "in_the_perfect_crystal": -1.44}]}, "+2": {"guest": 1.14, "nearest_neighbours": [{"element": "O", "count": 4, "mean_charge": -1.39, "in_the_perfect_crystal": -1.44}]}, "+1": {"guest": 0.68, "nearest_neighbours": [{"element": "O", "count": 6, "mean_charge": -1.41, "in_the_perfect_crystal": -1.44}]}, "−1": {"guest": -0.24, "nearest_neighbours": [{"element": "O", "count": 2, "mean_charge": -1.37, "in_the_perfect_crystal": -1.44}]}}}, "second_code": {"method": "Our DFT code repeated the stable states in r²SCAN as single points on VASP's structures and spins, with its own PAW files and its own energies of the elements. It then searched each for a lower electronic state, with the spin free and the atoms held. The structures, the band edges, any change in a larger supercell and any hydrogen-like estimate are taken from the first calculation, so those aren't checked. For these runs in our DFT code, VASP's structures were stretched evenly by 0.67% in length, to its own lattice for this crystal.", "levels_above_valence_band": {"(+4/+3)": {"VASP_eV": 0.28, "dft_eV": 0.41, "difference_as_percent_of_the_gap": 2.4}, "(+3/+2)": {"VASP_eV": 1.22, "dft_eV": 1.14, "difference_as_percent_of_the_gap": -1.6}, "(+2/+1)": {"VASP_eV": 2.53, "dft_eV": 2.58, "difference_as_percent_of_the_gap": 1.0}, "(+1/−1)": {"VASP_eV": 4.64, "dft_eV": 4.58, "difference_as_percent_of_the_gap": -1.0}}, "formation_energy_from_the_elements_in_mid_gap": {"VASP_eV": 2.08, "dft_eV": 1.99, "difference_as_percent": -4.4}, "search_by_charge": {"+4": "It found no state more than 0.05 eV lower.", "+3": "It found no state more than 0.05 eV lower.", "+2": "It found no state more than 0.05 eV lower.", "+1": "It found no state more than 0.05 eV lower.", "−1": "It found no state more than 0.05 eV lower."}}, "g0w0": {"method": "Our DFT code ran G₀W₀ from r²SCAN, without spin–orbit coupling, on the host's own cell, with a k-mesh of 2×2×2, and on the defect's closed shells, with the supercell's 80 sites and one k-point. A closed shell's quasiparticle gives the level with the atoms held, and our own code corrects that for the cell's size, taking its charge as a point. VASP's energy of the relaxation that follows is added where an electron leaves, and subtracted where one arrives. A level that takes several electrons at once is the mean of its steps. These levels weren't converged in the cell's size or checked against measurements, and a d or f level can depend strongly on the functional from which G₀W₀ starts.", "host's_gap_eV": 5.9, "levels": {"(+4/+3)": {"r²SCAN's_level_as_percent_of_HSE06's_gap": 5, "G₀W₀'s_level_above_its_valence_band_eV": 0.16, "as_percent_of_its_gap": 3, "steps": [{"from_charge": 3, "to_charge": 4, "G₀W₀'s_level_with_the_atoms_held_eV": -0.41, "r²SCAN's_relaxation_energy_eV": 0.57}]}}}}, "HSE06": {"method": {"name": "HSE06 supercell at one k-point, with the atoms relaxed from where r²SCAN left them after a search in PBEsol, and also from where the other hybrid did, and corrected for its size", "program": "Our DFT code, after the semilocal runs in VASP 6.6.1, with our own scripts for the search, the relaxations and the size correction", "known_error": "As it's run here, against 9 measured levels of interstitials (all in Si or Ge), this method was 0.13 eV off on average, or 12% of the gap (28% at worst), where guessing mid-gap is 26% off. Any that it didn't find in the gap (2) count as at its edge. That missed our pass mark, since it lacked over a fifth of the levels. It gave no value for 1 more. The tests of the method as it's run here weren't blind: the calculation, and our rules for which values count, were refined after results on those cases had been seen, though nothing was fitted to them."}, "values": {"host_band_gap_eV": 5.46, "stable_charges": [3, 2, 1, -1], "further_charges_may_be_stable": true, "transition_levels": [{"charges": "+3/+2", "above_valence_band_eV": 0.55, "below_conduction_band_eV": 4.91}, {"charges": "+2/+1", "above_valence_band_eV": 2.67, "below_conduction_band_eV": 2.79}, {"charges": "+1/-1", "above_valence_band_eV": 5.05, "below_conduction_band_eV": 0.41}], "capture_of_a_carrier": {"charge_before": 2, "captures": "electron", "zero_phonon_line_eV": 2.79, "relaxation_energy_eV": 1.61, "mean_phonon_energy_meV": null, "huang_rhys_factor": null, "classical_barrier_to_nonradiative_capture_eV": null, "emission_peak_if_radiative_eV": 1.19, "emission_width_at_300_K_eV": null}}}, "DD-RSH-CAM": {"method": {"name": "DD-RSH-CAM supercell at one k-point, with the atoms relaxed from where r²SCAN left them after a search in PBEsol, and also from where the other hybrid did, and corrected for its size", "program": "Our DFT code, after the semilocal runs in VASP 6.6.1, with our own scripts for the search, the relaxations and the size correction", "known_error": "As it's run here, against 9 measured levels of interstitials (all in Si or Ge), this method was 0.23 eV off on average, or 20% of the gap (54% at worst), and mostly too high, where guessing mid-gap is 26% off. Any that it didn't find in the gap (2) count as at its edge. That missed our pass mark, since it lacked over a fifth of the levels. It gave no value for 1 more. The tests of the method as it's run here weren't blind: the calculation, and our rules for which values count, were refined after results on those cases had been seen, though nothing was fitted to them."}, "values": {"host_band_gap_eV": 6.73, "stable_charges": null, "transition_levels": [{"charges": "+3/+2", "above_valence_band_eV": 1.13, "below_conduction_band_eV": 5.6}, {"charges": "+2/+1", "above_valence_band_eV": 4.58, "below_conduction_band_eV": 2.15}, {"charges": "+1/0", "above_valence_band_eV": 6.42, "below_conduction_band_eV": 0.3}, {"charges": "0/-1", "above_valence_band_eV": 6.58, "below_conduction_band_eV": 0.15}], "capture_of_a_carrier": {"charge_before": 1, "captures": "hole", "zero_phonon_line_eV": 4.58, "relaxation_energy_eV": 1.23, "mean_phonon_energy_meV": null, "huang_rhys_factor": null, "classical_barrier_to_nonradiative_capture_eV": null, "emission_peak_if_radiative_eV": 3.35, "emission_width_at_300_K_eV": null}}}}, "agreement": "The functionals r²SCAN and HSE06 agree that this defect can turn positive (a donor level) or negative (an acceptor level), but not on its charges: in r²SCAN it is stable at a charge of +4, +3, +2, +1 and −1; in HSE06 at +3, +2, +1 and −1. A level counts here however deep it is, and needn't dope the crystal. Further charges may be stable in each. The defect has no settled list of charges in DD-RSH-CAM. Of the levels that can be compared, (+2/+1) differs most: r²SCAN, HSE06 and DD-RSH-CAM put it 46%, 49% and 68% of the way up their gaps, and differ by 22% of the gap. These results aren't independent: the hybrids start from r²SCAN's structures and spins, or from each other's, and try no other charge, and r²SCAN takes HSE06's band edges. At a charge of +4 their spins differ, with a net moment of 1 μB in r²SCAN, 1 μB in HSE06 and 5 μB in DD-RSH-CAM. At a charge of +3 their spins differ, with a net moment of 0 μB in r²SCAN, 0 μB in HSE06 and 4 μB in DD-RSH-CAM.", "formation_energy_from_the_elements_in_mid_gap": {"about": "The guest comes from its element at 0 K, and any atom that it replaces returns to its own, so no compound limits their chemical potentials. The Fermi level is in the middle of HSE06's gap, and each method has its own lowest charge there. The elements have r²SCAN's structures and magnetic orders in each method, but for weak moments and moves worth under 0.05 eV, and any change that r²SCAN found in a larger supercell is added in each. Unless it's noted otherwise, the r²SCAN and rev-vdW-DF2 values are VASP's, shifted by our DFT code's difference from it on single points in r²SCAN. The HSE06 value comes from the same code and supercells as its levels, with no dispersion forces. The rev-vdW-DF2 value comes from single points in VASP on r²SCAN's structures and spins, at each charge within 0.5 eV of the lowest in r²SCAN. HSE06's and rev-vdW-DF2's formation energies haven't been checked against measurements.", "r²SCAN": {"program": "VASP, shifted towards our DFT code", "charge": 1, "energy_eV": 1.99}, "HSE06": {"no_value": "It isn't settled in this method."}, "rev-vdW-DF2": {"program": "VASP, shifted towards our DFT code", "charge": 1, "energy_eV": 2.5}, "agreement": {"on_the_sign": "they agree", "spread_eV": 0.51, "spread_as_percent_of_the_mean_size": 23}}, "explaining_quantities": {"about": "These are for the first supercell, and the charges that came out stable, except those whose energy is only an estimate. Each functional relaxes from the last one's structure, and stops once it's predicted to gain under 8 meV more (16 in r²SCAN, after its first step), so distances may be a few hundredths of an Å off its own minimum, or still the last one's. One k-point can split bonds that should be equal, by as much as 6% for a soft centre in a narrow gap, and so a splitting of that size doesn't show a real distortion. A guest's move off its site may be false too. Orbitals are Kohn–Sham ones at the supercell's one k-point, which misses the band edges, and count from that functional's own valence-band top with no correction for the cell's charge, so they aren't transition levels. The nearest atoms needn't all be bonded.", "host_band_edges_on_r²SCAN's_structure_with_the_mean_potentials_aligned": {"r²SCAN": {"valence_band_top_eV": 0.0, "conduction_band_bottom_eV": 4.52}, "HSE06": {"valence_band_top_eV": -0.75, "conduction_band_bottom_eV": 4.7}}, "host_static_permittivity_in_r²SCAN_principal_values": [12.7, 12.7, 12.7], "r²SCAN": {"moments_and_shares": "within VASP's atomic spheres", "by_charge": {"+4": {"nearest_atoms_Å": {"O": [1.95, 1.95, 1.95, 1.95, 1.95, 1.95]}, "largest_move_of_a_host_atom_Å": 0.44, "the_cell's_moment_μB": 1, "moment_on_the_guest_μB": 1.01, "highest_filled_orbital": {"eV": -0.15, "percent_on_the_guest": 3}, "lowest_empty_orbital": {"eV": 0.69, "percent_on_the_guest": 80}}, "+3": {"nearest_atoms_Å": {"O": [2.01, 2.01, 2.01, 2.01, 2.01, 2.01]}, "largest_move_of_a_host_atom_Å": 0.37, "the_cell's_moment_μB": 0, "highest_filled_orbital": {"eV": 0.18, "percent_on_the_guest": 68}, "lowest_empty_orbital": {"eV": 2.45, "percent_on_the_guest": 68}}, "+2": {"nearest_atoms_Å": {"O": [1.93, 1.93, 2.04, 2.04]}, "largest_move_of_a_host_atom_Å": 0.26, "the_cell's_moment_μB": 3, "moment_on_the_guest_μB": 2.5, "highest_filled_orbital": {"eV": 0.68, "percent_on_the_guest": 72}, "lowest_empty_orbital": {"eV": 2.95, "percent_on_the_guest": 83}}, "+1": {"nearest_atoms_Å": {"O": [2.24, 2.25, 2.25, 2.26, 2.26, 2.26], "Dy": [2.77, 2.77, 2.77, 2.77, 2.77, 2.77]}, "largest_move_of_a_host_atom_Å": 0.11, "the_cell's_moment_μB": 2, "moment_on_the_guest_μB": 1.89, "highest_filled_orbital": {"eV": 2.1, "percent_on_the_guest": 90}, "lowest_empty_orbital": {"eV": 4.79, "percent_on_the_guest": 4}}, "-1": {"nearest_atoms_Å": {"O": [1.83, 1.84, 2.77], "Dy": [2.34]}, "largest_move_of_a_host_atom_Å": 0.21, "the_cell's_moment_μB": 0, "highest_filled_orbital": {"eV": 3.31, "percent_on_the_guest": 80}, "lowest_empty_orbital": {"eV": 4.86, "percent_on_the_guest": 18}}}}, "HSE06": {"moments_and_shares": "Hirshfeld's and Voronoi's, in our DFT code", "by_charge": {"+3": {"nearest_atoms_Å": {"O": [2.0, 2.0, 2.0, 2.0, 2.0, 2.0]}, "largest_move_of_a_host_atom_Å": 0.38, "the_cell's_moment_μB": 0, "highest_filled_orbital": {"eV": -0.12, "percent_on_the_guest": 0}, "lowest_empty_orbital": {"eV": 3.91, "percent_on_the_guest": 63}}, "+2": {"nearest_atoms_Å": {"O": [1.93, 1.93, 2.04, 2.04]}, "largest_move_of_a_host_atom_Å": 0.25, "the_cell's_moment_μB": 3, "moment_on_the_guest_μB": 2.56, "highest_filled_orbital": {"eV": 0.06, "percent_on_the_guest": 42}, "lowest_empty_orbital": {"eV": 4.79, "percent_on_the_guest": 72}}, "+1": {"nearest_atoms_Å": {"O": [2.25, 2.25, 2.25, 2.26, 2.26, 2.26], "Dy": [2.76, 2.76, 2.77, 2.77, 2.77, 2.77]}, "largest_move_of_a_host_atom_Å": 0.11, "the_cell's_moment_μB": 2, "moment_on_the_guest_μB": 1.87, "highest_filled_orbital": {"eV": 1.75, "percent_on_the_guest": 85}, "lowest_empty_orbital": {"eV": 5.73, "percent_on_the_guest": 2}}, "-1": {"nearest_atoms_Å": {"O": [1.83, 1.83], "Dy": [2.33, 2.78]}, "largest_move_of_a_host_atom_Å": 0.21, "the_cell's_moment_μB": 0, "highest_filled_orbital": {"eV": 3.23, "percent_on_the_guest": 75}, "lowest_empty_orbital": {"eV": 5.77, "percent_on_the_guest": 20}}}}, "DD-RSH-CAM": {"moments_and_shares": "Hirshfeld's and Voronoi's, in our DFT code", "by_charge": {"+5": {"is_settled": false, "nearest_atoms_Å": {"O": [1.83, 1.84, 1.84, 1.85]}, "largest_move_of_a_host_atom_Å": 0.5, "the_cell's_moment_μB": 2, "moment_on_the_guest_μB": 3.25, "highest_filled_orbital": {"eV": -0.09, "percent_on_the_guest": 0}, "lowest_empty_orbital": {"eV": 3.57, "percent_on_the_guest": 1}}, "+3": {"is_settled": false, "nearest_atoms_Å": {"O": [1.9, 1.9, 2.12, 2.12, 2.12, 2.12]}, "largest_move_of_a_host_atom_Å": 0.5, "the_cell's_moment_μB": 4, "moment_on_the_guest_μB": 3.29, "highest_filled_orbital": {"eV": -0.1, "percent_on_the_guest": 1}, "lowest_empty_orbital": {"eV": 5.29, "percent_on_the_guest": 70}}, "+2": {"is_settled": false, "nearest_atoms_Å": {"O": [1.93, 1.93, 2.04, 2.04]}, "largest_move_of_a_host_atom_Å": 0.26, "the_cell's_moment_μB": 3, "moment_on_the_guest_μB": 2.71, "highest_filled_orbital": {"eV": -0.12, "percent_on_the_guest": 0}, "lowest_empty_orbital": {"eV": 6.95, "percent_on_the_guest": 4}}, "+1": {"is_settled": false, "nearest_atoms_Å": {"O": [2.25, 2.25, 2.25, 2.26, 2.26, 2.26], "Dy": [2.76, 2.76, 2.76, 2.76, 2.77, 2.77]}, "largest_move_of_a_host_atom_Å": 0.11, "the_cell's_moment_μB": 2, "moment_on_the_guest_μB": 1.93, "highest_filled_orbital": {"eV": 1.63, "percent_on_the_guest": 85}, "lowest_empty_orbital": {"eV": 7.04, "percent_on_the_guest": 2}}, "0": {"is_settled": false, "nearest_atoms_Å": {"O": [1.96, 1.97, 2.16, 2.66]}, "largest_move_of_a_host_atom_Å": 0.17, "the_cell's_moment_μB": 1, "moment_on_the_guest_μB": 1.76, "highest_filled_orbital": {"eV": 4.6, "percent_on_the_guest": 19}, "lowest_empty_orbital": {"eV": 7.07, "percent_on_the_guest": 4}}, "-1": {"is_settled": false, "nearest_atoms_Å": {"O": [1.84, 1.84], "Dy": [2.41, 2.77]}, "largest_move_of_a_host_atom_Å": 0.21, "the_cell's_moment_μB": 0, "moment_on_the_guest_μB": 1.4, "highest_filled_orbital": {"eV": 4.96, "percent_on_the_guest": 22}, "lowest_empty_orbital": {"eV": 7.17, "percent_on_the_guest": 4}}}}}, "structure": {"host": {"relaxed_in": "r²SCAN", "relaxed_by": "VASP 6.6.1", "cell": {"a": 10.599}, "sites": [["Dy", "8a", 0, 0, 0], ["Dy", "24d", 0.2823, 0, 0.25], ["O", "48e", 0.0986, 0.1412, 0.6295]], "starting_structure": "a calculated one from the Materials Project"}, "defect_in_r²SCAN": {"supercell_vectors_Å": [[0.0, 0.0, -10.599], [0.0, 10.599, 0.0], [10.599, 0.0, 0.0]], "the_16_nearest_atoms_from_the_guest_by_charge_Å": {"+4": [["O", -1.31, -0.85, -1.17], ["O", 1.17, -1.31, -0.85], ["O", 1.31, 0.85, 1.17], ["O", -1.17, 1.31, 0.85], ["O", 0.85, 1.17, -1.31], ["O", -0.85, -1.17, 1.31], ["Dy", 0.28, 2.87, 0.03], ["Dy", -0.28, -2.87, -0.03], ["Dy", -0.03, 0.28, 2.87], ["Dy", 0.03, -0.28, -2.87], ["Dy", 2.87, 0.03, -0.28], ["Dy", -2.87, -0.03, 0.28], ["O", -3.75, 1.13, -1.31], ["O", 3.75, -1.13, 1.31], ["O", -1.31, 3.75, -1.13], ["O", 1.31, -3.75, 1.13]], "+3": [["O", 1.19, -1.34, -0.9], ["O", -1.35, -0.9, -1.19], ["O", -1.19, 1.35, 0.9], ["O", 0.9, 1.19, -1.35], ["O", 1.35, 0.91, 1.19], ["O", -0.91, -1.19, 1.35], ["Dy", -0.29, -2.82, -0.02], ["Dy", -0.02, 0.29, 2.82], ["Dy", 0.29, 2.82, 0.02], ["Dy", 2.82, 0.03, -0.29], ["Dy", 0.02, -0.29, -2.82], ["Dy", -2.82, -0.02, 0.29], ["O", 3.74, -1.14, 1.31], ["O", 1.31, -3.74, 1.14], ["O", -3.74, 1.14, -1.31], ["O", 1.14, -1.31, 3.75]], "+2": [["O", -1.1, -1.21, -1.01], ["O", 1.1, -1.22, 1.01], ["O", 1.18, 1.0, -1.33], ["O", -1.19, 1.0, 1.32], ["O", 1.55, 1.61, 1.37], ["Dy", -0.01, 2.63, -0.01], ["O", -1.56, 1.62, -1.38], ["Dy", 0.36, 0.14, 2.8], ["Dy", -0.37, 0.14, -2.81], ["Dy", 2.83, 0.17, 0.07], ["Dy", -2.84, 0.17, -0.08], ["Dy", -0.01, -3.0, -0.01], ["O", -1.29, -0.9, 3.82], ["O", 1.28, -0.9, -3.83], ["O", 3.7, -1.36, -1.35], ["O", -3.71, -1.36, 1.34]], "+1": [["O", 1.5, 1.1, 1.25], ["O", -1.1, -1.25, 1.5], ["O", 1.25, -1.51, -1.1], ["O", -1.27, 1.52, 1.09], ["O", -1.52, -1.09, -1.27], ["O", 1.09, 1.26, -1.52], ["Dy", -0.33, -2.75, -0.02], ["Dy", -0.01, 0.33, 2.75], ["Dy", 2.75, 0.01, -0.33], ["Dy", 0.32, 2.75, 0.0], ["Dy", -2.75, -0.01, 0.32], ["Dy", 0.0, -0.32, -2.76], ["O", 1.29, -3.71, 1.15], ["O", 1.15, -1.29, 3.71], ["O", 3.71, -1.15, 1.29], ["O", -3.72, 1.16, -1.3]], "-1": [["O", 0.52, 1.18, 1.3], ["O", 0.53, -1.2, -1.29], ["Dy", 2.34, -0.02, 0.01], ["O", -1.91, 1.54, -1.29], ["Dy", -0.83, 0.0, -2.65], ["Dy", -0.82, -0.03, 2.67], ["O", -1.92, -1.57, 1.32], ["Dy", -0.83, 2.67, 0.34], ["Dy", -0.83, -2.69, -0.31], ["Dy", -3.06, -0.01, 0.01], ["O", -2.35, 1.38, 1.66], ["O", -2.35, -1.4, -1.64], ["O", 3.07, 1.37, -1.64], ["O", 3.07, -1.4, 1.66], ["O", 3.45, 1.5, 1.3], ["Dy", 1.82, 2.32, 2.68]]}}}, "notes": {"on all the methods": ["Charges from +5 to −1 were calculated, in a supercell of 80 atoms whose images lie 10.6 Å apart. There, at one mean-value k-point, away from Γ, VASP relaxed 133 defect structures with PBEsol, and then, with r²SCAN, the best at each charge that the defect held. A relaxation stops, often at its first step in the second functional, once it is predicted to gain under 4 meV more in the first or 8 meV in the second (16 after its first step), and that gain is counted. One that runs out of steps may have up to 50 meV left. The size correction (after Kumagai and Oba) uses a static permittivity of 12.7. Of the structures in PBEsol, 72 began from random places, at charges of +4, +3, +2, +1, 0 and −1. Where PBEsol left other forms near the best there, the lowest few were relaxed in r²SCAN too. Last, seven in PBEsol began from the best structure of a nearby charge. That stage, with its finds carried to nearby charges, lowered the first supercell's own state by 0.09 eV at +2 and 0.42 eV at +1.", "With r²SCAN, VASP also ran the states that are stable or nearly so in a larger supercell, of 160 atoms whose images lie 15.0 Å apart, but not every run there finished and came to rest. So they all keep the first cell's energies.", "Only its likeliest places and some random ones were calculated, so a lower one may have been missed.", "A guest that takes a host atom's site, and leaves that atom between the others, can count as this defect too, but the search often misses such forms. The values aren't compared with those of the two as separate defects, which may cost less.", "Only the nearest neighbours are listed, so longer bonds may be left out.", "Every value leaves out spin–orbit coupling, which in r²SCAN narrows the host's gap by 0.02 eV (0%).", "The host was relaxed with its symmetry kept. On a coarser k-mesh that both codes took, VASP's gap with the supercell's PAW files differs from our DFT code's in HSE06 by +0.041 eV (+0.7%), and in DD-RSH-CAM by +0.044 eV (+0.7%). The conduction-band bottom is set by our DFT code's gap, so depths below it from VASP's cells would change by as much against VASP's own.", "DD-RSH-CAM's share of exact exchange comes from the electronic permittivity in r²SCAN, and wasn't made self-consistent. Fitted to the screening in the random-phase approximation on r²SCAN's bands, its inverse range is 1.41 Å⁻¹.", "The search can still miss a lower structure. In 91 settled defects of a random sample, twelve further random starting structures at each charge that they held lowered the least energy at some Fermi level by over 0.1 eV in 11, in r²SCAN's first supercell. The median of those falls was 0.4 eV (17% of the gap), and the largest 1.9 eV. Counting unstable charges too, 27 of 424 states fell by over 0.1 eV. This record's values include no such further random structures.", "Our DFT code ran the hybrids, and any G₀W₀, on VASP's lattice, where its own r²SCAN has this crystal under a pressure of 3.3 GPa. ", "At a charge of +2 and +1, the stage with random starts replaced the search's earlier state, for a gain of under 0.5 eV. That earlier state didn't go on to any larger supercell or hybrid, where it could be the lower. ", "To scale any error here, 0.1 eV is 1.8% of this crystal's gap in HSE06. The tests and other runs of ours that the methods' notes cite mostly used earlier builds of the programs."], "on r²SCAN": ["Aligned by the mean electrostatic potential, HSE06's valence-band top lies 0.75 eV below r²SCAN's, and its conduction-band bottom 0.18 eV above r²SCAN's, whose gap is 4.52 eV with the supercell's settings. The 4f electrons of Dy are held in the core, so any band edge, level or trapping that they would bring is left out. Unless it is said below, a deep level stays put while those edges move, so its depth changes by that edge's shift.", "The level (+1/−1) takes more than one electron at once, but there the charge 0 lies 0.03 eV higher, so near that a negative U isn't shown.", "At a charge of +3, it has 6 O at 2.01 Å. At a charge of +2, with three unpaired electrons and 83% of the atoms' spin on one Co, it has 4 O at 1.93 to 2.04 Å. At a charge of +4, with one unpaired electron and 91% of the atoms' spin on one Co, it has 6 O at 1.95 Å. At a charge of +1, with two unpaired electrons and 87% of the atoms' spin on one Co, it has 6 O at 2.25 Å. At a charge of −1, it has 2 O at 1.84 Å.", "At a charge of +2 the defect can capture an electron from the conduction-band bottom, which frees 2.92 eV. The atoms then rearrange, by 28.7 amu^½ Å in mass-weighted distance, and give 1.58 eV to phonons, so the emission peaks at 1.34 eV. Of that relaxation, 0.33 eV is the correction for the cell's size, mostly for the ions' polarisation beyond it. The motion and its forces are only those within the cell. An atom moves by 1.5 Å or more, even to the nearest copy of the final structure. Any error in HSE06's gap passes into these energies. So this capture's relaxation probably includes a step from one well to another, which one pair of parabolas doesn't describe, and no phonon energy, Huang–Rhys factor, barrier or width is given. This isn't the light of a transition within Co's own d or f shells, which wasn't calculated. In our tests of an earlier version of this method in GaN, emission peaks were 0.15 to 0.9 eV too low, or 4 to 26% of its gap.", "Where Co has a partly filled d or f shell, its levels are less sure, since r²SCAN misplaces such a shell. That near the valence-band top, and at so high a charge, (+4/+3) may not lie in the gap at all, given the error of the correction for the cell's size.", "These numbers aren't settled, and are only for information. With the Fermi level at the valence-band top, the formation energy came out at −3.21 eV at a charge of +5.", "With the Fermi level less than 1.63 eV above the valence-band top its energy is below zero, so it would form until it had pushed the Fermi level back.", "The size correction reaches 2.4 eV, so the energy at a charge of +4 is less sure. The level (+4/+3) lies inside r²SCAN's own valence band, and would leave the gap if it moved with that edge to HSE06's. By this method, the last hole at a charge of +4 is bound hardly more deeply, if at all, than one that traps itself in the perfect crystal, which gains 0.48 eV with its self-interaction avoided. So it may belong or pass to the host, and that charge may not be stable. HSE06 often makes so wide a gap too narrow, by a few tenths of an eV or, in the widest, by over 2 eV, so levels may lie further from one edge or both than is given, and one just inside the true gap may be missed. The edges' error also passes into the formation energies of charged states, and of those with a shallow or localised carrier.", "The chemical potentials rest on energies at 0 K in r²SCAN, by our DFT code, of the elements, the host and any competing phases, each relaxed within its symmetry and searched for lower magnetic states in small cells. Those phases were picked from lists of known and predicted crystals by earlier calculations and learned potentials' estimates, so one may have been missed. Unmeasured cells that seem to be only the host with a little of the guest weren't counted.", "In our DFT code's runs too the 4f electrons of Dy were held in the core, which can put a potential that is counted from the metal some tenths of an eV off."], "on HSE06": ["Our DFT code then relaxed the perfect cell and 15 of the defect's structures in HSE06, on the same lattice. The perfect cell's atoms hardly moved. The valence-band top and the gap of 5.46 eV are HSE06's by our DFT code for the crystal's own cell, whose atoms were relaxed likewise, but on a k-mesh and with its symmetry kept. That widened the gap by 0.01 eV. The 4f electrons of Dy are held in the core, so any band edge, level or trapping that they would bring is left out.", "At each structure's end our DFT code searched for a lower electronic state, with the net spin free. The atoms were held in that search, so it can miss a state that is lower only once they have moved. For the states that count it found none more than 0.03 eV lower.", "At a charge of +5 the defect was also relaxed from the structure and spin that it has in DD-RSH-CAM, which gave the state that counts, whose gain on relaxing is from there. At a charge of +4 the defect was also relaxed from the structure and spin that it has in DD-RSH-CAM, which gave no clearly lower state that it holds tightly. At a charge of +3 the defect was also relaxed from the structure and spin that it has in DD-RSH-CAM, which gave no clearly lower state that it holds tightly. At a charge of −1 the defect was also relaxed from the structure and spin that it has in DD-RSH-CAM, which gave no clearly lower state that it holds tightly. At a charge of 0 the defect was also relaxed from the structure and spin that it has in DD-RSH-CAM, which gave no clearly lower state that it holds tightly.", "As the Fermi level rises through the gap, the defect's charge goes from +3 to +2, then +1, then −1. (+3/+2) lies 0.55 eV above the valence-band top and 4.91 eV below the conduction-band bottom. (+2/+1) lies 2.67 eV above the valence-band top and 2.79 eV below the conduction-band bottom. (+1/−1) lies 5.05 eV above the valence-band top and 0.41 eV below the conduction-band bottom. It takes more than one electron at once, but there the charge 0 lies 0.01 eV higher, so near that a negative U isn't shown.", "Counting from the valence-band top, the study from r²SCAN's energies, in HSE06's gap of 5.45 eV on r²SCAN's structure, has (+4/+3) at 0.28 eV; (+3/+2) at 1.22 eV; (+2/+1) at 2.53 eV; (+1/−1) at 4.64 eV.", "At a charge of +3, it has 6 O at 2.00 Å. At a charge of +2, with three unpaired electrons and 85% of the atoms' spin on one Co, it has 4 O at 1.93 to 2.04 Å. At a charge of +1, with two unpaired electrons and 90% of the atoms' spin on one Co, it has 6 O at 2.26 Å. At a charge of −1, it has 2 O at 1.83 Å.", "The defect's own relaxation in HSE06 gained 0.05 eV at +5, 0.03 eV at +4, 0.02 eV at +3, 0.01 eV at +2, 0.01 eV at +1, 0.01 eV at 0 and 0.02 eV at −1.", "At a charge of +2 the defect can capture an electron from the conduction-band bottom, which frees 2.79 eV. The atoms then rearrange, by 28.8 amu^½ Å in mass-weighted distance, and give 1.61 eV to phonons, so the emission peaks at 1.19 eV. Of that relaxation, 0.34 eV is the correction for the cell's size, mostly for the ions' polarisation beyond it. The motion and its forces are only those within the cell. An atom moves by 1.5 Å or more, even to the nearest copy of the final structure. Any error in HSE06's gap passes into these energies. So this capture's relaxation probably includes a step from one well to another, which one pair of parabolas doesn't describe, and no phonon energy, Huang–Rhys factor, barrier or width is given. This isn't the light of a transition within Co's own d or f shells, which wasn't calculated. This hybrid's light, as it's calculated here, wasn't checked against measurement.", "Where Co has a partly filled d or f shell, its levels are less sure, since its starting structures and spins come from semilocal functionals, and a hybrid too can misplace such a shell.", "HSE06 often makes so wide a gap too narrow, by a few tenths of an eV or, in the widest, by over 2 eV, so levels may lie further from one edge or both than is given, and one just inside the true gap may be missed."], "on DD-RSH-CAM": ["Our DFT code then relaxed the perfect cell and 14 of the defect's structures in DD-RSH-CAM, on the same lattice. The perfect cell's atoms hardly moved. The valence-band top and the gap of 6.73 eV are DD-RSH-CAM's by our DFT code for the crystal's own cell, whose atoms were relaxed likewise, but on a k-mesh and with its symmetry kept. That narrowed the gap by 0.01 eV. The 4f electrons of Dy are held in the core, so any band edge, level or trapping that they would bring is left out. DD-RSH-CAM's share of exact exchange falls from 100% at short range to 25% at long range, which is the inverse of the crystal's electronic permittivity, and is half way between at 0.3 Å.", "At a charge of +5 the last holes include some on the host's atoms, up to 6.7 Å from the guest. Their level of 0.82 eV is hardly deeper, if at all, than that of a hole in the perfect crystal, which we estimate at 1.27 eV. So that charge isn't counted. Whether a charge more positive than +3 is stable isn't known.", "At each structure's end our DFT code searched for a lower electronic state, with the net spin free. The atoms were held in that search, so it can miss a state that is lower only once they have moved. At a charge of +4 the state that counts is that search's, with five unpaired electrons, and lies 0.05 eV below the state with three unpaired electrons from which the search began, which is part of its gain on relaxing. At a charge of +3 the state that counts is that search's, with four unpaired electrons, and lies 1.08 eV below the state with no net spin from which the search began, which is part of its gain on relaxing. At a charge of −1 the state that counts is that search's, with opposed moments and no net spin, and lies 1.00 eV below the state with no net spin from which the search began, which is part of its gain on relaxing.", "At a charge of +3 the defect was also relaxed from the structure and spin that it has in HSE06, which gave no clearly lower state that it holds tightly. At a charge of 0 the defect was also relaxed from the structure and spin that it has in HSE06, which gave no clearly lower state that it holds tightly. At a charge of −1 the defect was also relaxed from the structure and spin that it has in HSE06, which gave no clearly lower state that it holds tightly.", "As the Fermi level rises through the gap, the defect's charge seems to go from +5 to +3, then +2, then +1, then 0, then −1. (+5/+3) isn't settled, and came out 0.82 eV above the valence-band top and 5.90 eV below the conduction-band bottom. It takes more than one electron at once (negative U), and there the charge +4 lies 0.39 eV higher. (+3/+2) lies 1.13 eV above the valence-band top and 5.60 eV below the conduction-band bottom. (+2/+1) lies 4.58 eV above the valence-band top and 2.15 eV below the conduction-band bottom. (+1/0) lies 6.42 eV above the valence-band top and 0.30 eV below the conduction-band bottom. (0/−1) lies 6.58 eV above the valence-band top and 0.15 eV below the conduction-band bottom.", "Counting from the valence-band top, the study from r²SCAN's energies, in HSE06's gap of 5.5 eV, has (+4/+3) at 0.28 eV; (+3/+2) at 1.22 eV; (+2/+1) at 2.53 eV; (+1/−1) at 4.64 eV. That puts (+4/+3) 5.17 eV, (+3/+2) 4.23 eV, (+2/+1) 2.92 eV and (+1/−1) 0.81 eV below HSE06's conduction-band bottom.", "At a charge of +3, with four unpaired electrons and 81% of the atoms' spin on one Co, it has 6 O at 1.90 to 2.12 Å. At a charge of +2, with three unpaired electrons and 90% of the atoms' spin on one Co, it has 4 O at 1.93 to 2.04 Å. At a charge of +5, with two unpaired electrons and 55% of the atoms' spin on one Co, it has 4 O at 1.84 Å. At a charge of +1, with two unpaired electrons and 91% of the atoms' spin on one Co, it has 6 O at 2.26 Å. At a charge of 0, with one unpaired electron and 67% of the atoms' spin on one Co, it has 3 O at 1.96 to 2.16 Å.", "The defect's own relaxation in DD-RSH-CAM gained 2.58 eV at +5, 0.73 eV at +4, 1.16 eV at +3, 0.01 eV at +2, 0.01 eV at +1, 0.58 eV at 0 and 1.13 eV at −1.", "At a charge of +1 the defect can capture a hole from the valence-band top, which frees 4.58 eV. The atoms then rearrange, by 28.8 amu^½ Å in mass-weighted distance, and give 1.23 eV to phonons, so the emission peaks at 3.35 eV. Of that relaxation, 0.31 eV is the correction for the cell's size, mostly for the ions' polarisation beyond it. The motion and its forces are only those within the cell. An atom moves by 1.5 Å or more, even to the nearest copy of the final structure. Any error in DD-RSH-CAM's gap passes into these energies. So this capture's relaxation probably includes a step from one well to another, which one pair of parabolas doesn't describe, and no phonon energy, Huang–Rhys factor, barrier or width is given. This isn't the light of a transition within Co's own d or f shells, which wasn't calculated. This hybrid's light, as it's calculated here, wasn't checked against measurement.", "Where Co has a partly filled d or f shell, its levels are less sure, since its starting structures and spins come from semilocal functionals, and a hybrid too can misplace such a shell. At a charge of +5 the correction for the cell's size is 3.0 eV. It takes the charge as a point, and hasn't been tested here at so high a charge, so what rests on that state is less sure than usual.", "The charge 0 is stable by only 0.08 eV, which is within this method's error, so it may not be stable at all. In our tests on oxides of Zn, Cd or main-group metals, DD-RSH-CAM's gap was usually wider than the measured one, in nine of them by 0.7 eV on average. So this gap may be too wide, and levels may lie nearer one edge or both than is given.", "The search can miss holes that are trapped on separate anions, and the hybrid was given a further start for them only where its notes say so, on one choice of atoms. So a state with several holes may lie lower than any here, by some tenths of an eV or more, which would move or add levels on the valence band's side.", "No charge more positive than +5 was calculated, though it may reach one, so a level may be missing, and the formation energy too high."]}, "run_times": ["HSE06 single point, with a search for lower states, in our DFT code, 2 runs (80 to 81 atoms): 390 to 1,119 s each on 8 vCPUs (AMD EPYC, Intel Xeon).", "HSE06 relaxation, with a search for lower states, in our DFT code, 17 runs (80 to 81 atoms): 262 to 6,731 s each on 8 vCPUs (AMD EPYC, Intel Xeon).", "HSE06 band edges of the host in our DFT code (40 atoms): 62 s on 16 vCPUs (AMD EPYC).", "HSE06 relaxation of the host's own cell in our DFT code (40 atoms): 125 s on 8 vCPUs (AMD EPYC).", "HSE06 band edges of the host in our DFT code (40 atoms): 200 s on 8 vCPUs (Intel Xeon).", "DD-RSH-CAM single point, with a search for lower states, in our DFT code, 2 runs (80 to 81 atoms): 574 to 1,173 s each on 8 vCPUs (AMD EPYC).", "DD-RSH-CAM relaxation, with a search for lower states, in our DFT code, 17 runs (80 to 81 atoms): 232 to 29,733 s each on 8 vCPUs (AMD EPYC, Intel Xeon).", "DD-RSH-CAM band edges of the host in our DFT code (40 atoms): 78 s on 16 vCPUs (AMD EPYC).", "DD-RSH-CAM relaxation of the host's own cell in our DFT code (40 atoms): 244 s on 8 vCPUs (AMD EPYC).", "DD-RSH-CAM band edges of the host in our DFT code (40 atoms): 572 s on 8 vCPUs (Intel Xeon).", "HSE06 single point of a reference in our DFT code (2 atoms): 372 s on 8 vCPUs (AMD EPYC).", "r²SCAN single point, with a search for lower states, in our DFT code, 6 runs (80 to 81 atoms): 59 to 260 s each on 8 vCPUs (AMD EPYC, Intel Xeon).", "r²SCAN single point of a reference in our DFT code (2 atoms): 17 s on 8 vCPUs (AMD EPYC).", "G₀W₀ of the host in our DFT code (40 atoms): 27 s on 16 vCPUs (Intel Xeon).", "G₀W₀ of a doped supercell in our DFT code (81 atoms): 86 s on 16 vCPUs (AMD EPYC)."]}